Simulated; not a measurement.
{"formula": "Zn2TiO4", "space_group": "P4_322", "property": "core-level binding energy in X-ray photoemission", "of": {"line": "Ti 2p3/2"}, "method": {"name": "HSE06 without the valence electrons' spin–orbit coupling, with a core electron taken out of one atom in a supercell of 56 atoms, and the valence electrons relaxed (ΔSCF)", "program": "dft", "known_error": "In our tests without moments, this calculation in HSE06 missed 25 measured lines of B to Ti by 0.45 eV on average, mostly on the low side."}, "notes": ["The hole leaves the supercell charged. The DFT code adds 0.50 eV for its periodic images, with the electrons' permittivity of 4.8 to 4.9 that it gives in r²SCAN.", "Counted from the valence band's top, an energy tells as much of that top as of the atom's charge, and a spectrum that is counted from the Fermi level would lie higher.", "The energies are the calculation's own, with no measured line to set their scale. In the supercell, the DFT code's search for a lower state of the electrons was off. Satellites, vibrations and surfaces are left out.", "The remaining notes are on the crystal's structure and ground state.", "The gap in r²SCAN is typically 20 to 30% too narrow, by our tests."], "structure": {"cell": {"a": 6, "c": 8.38}, "sites": [["Zn", "4a", 0, 0.2432, 0], ["Zn", "4c", 0.2533, 0.2533, 0.625], ["Ti", "4b", 0.5, 0.2377, 0], ["O", "8d", 0.0244, 0.2647, 0.2502], ["O", "8d", 0.2651, 0.4845, 0.0168]], "relaxed_in": "r²SCAN", "starting_structure": "a measured one from the Crystallography Open Database"}, "values": {"binding_energy_from_the_valence_band_top_eV": 455.49, "counted_from": "the valence band's top"}, "ground_state": {"method": "r²SCAN", "program": "dft", "energy_above_hull_meV_per_atom": 12, "magnetic_order": "none"}, "notes_on_the_results": {"notes": ["The same calculation in plain r²SCAN gives 458.31 eV. Part of that difference is the core's own, and alike in all of the element's crystals."]}, "run_times": {"this_property": ["HSE06 single point (28 atoms, 18 k-points): 41 s on 16 vCPUs (AMD EPYC).", "r²SCAN DFPT permittivity and Born charges with their ground state (28 atoms, 64 k-points, 64-point k-mesh for the field's response in a reduced basis): 2.9 min on 16 vCPUs (AMD EPYC).", "pydefect, image-charge correction: 2 s on 4 vCPUs (Intel Xeon).", "HSE06 ΔSCF core-level binding energy from a ground state and a spin-polarised core-hole run (56 atoms, 9 k-points): 11 min on 16 vCPUs (AMD EPYC).", "r²SCAN single point (28 atoms, 18 k-points): 6 s on 4 vCPUs (AMD EPYC).", "r²SCAN ΔSCF core-level binding energy from a ground state and a spin-polarised core-hole run (56 atoms, 9 k-points): 60 s on 16 vCPUs (Intel Xeon).", "Together these used 4.3 vCPU-hours."]}}